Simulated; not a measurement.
{"formula": "AgZn3Ga4", "space_group": "C2/m", "property": "electric field gradients and quadrupole couplings", "method": {"name": "r²SCAN", "program": "dft", "known_error": "In our tests on 74 crystals, 83 quadrupole couplings of various elements lay typically 10% from the measured ones, and within 25% four times in five, though small ones can be far off."}, "notes": ["The gradients are for atoms at rest. Vzz is the tensor's principal value of largest size. A coupling is the size of eQVzz/h, for the isotope's tabulated quadrupole moment Q (Stone, IAEA, INDC(NDS)-0833, 2021). A site's number counts its element's sites in the structure's order."], "caution": "Some of these results are doubtful; see the notes after them.", "structure": {"cell": {"a": 21.22, "b": 2.845, "c": 4.577, "beta": 104.28}, "sites": [["Ag", "2a", 0, 0, 0], ["Zn", "2d", 0, 0.5, 0.5], ["Zn", "4i", 0.3852, 0, 0.0534], ["Ga", "4i", 0.1166, 0, 0.4597], ["Ga", "4i", 0.2275, 0, 0.2277]], "relaxed_in": "r²SCAN", "starting_structure": "a calculated one from the Alexandria database"}, "values": {"sites": {"Ag": {"Vzz_1e21_V_per_m2": 4.02, "asymmetry": 0.0}, "Zn1": {"Vzz_1e21_V_per_m2": 3.74, "asymmetry": 0.83, "isotope": "67Zn", "quadrupole_coupling_size_MHz": 11.0, "highest_NQR_line_MHz": 3.0}, "Zn2": {"Vzz_1e21_V_per_m2": -1.44, "asymmetry": 0.12, "isotope": "67Zn", "quadrupole_coupling_size_MHz": 4.25, "highest_NQR_line_MHz": 1.27}, "Ga1": {"Vzz_1e21_V_per_m2": 3.66, "asymmetry": 0.88, "Vzz_axis": "at 89° to its shortest bond (to Zn)", "isotope": "69Ga", "quadrupole_coupling_size_MHz": 15.1, "highest_NQR_line_MHz": 8.49}, "Ga2": {"Vzz_1e21_V_per_m2": 1.81, "asymmetry": 0.37, "Vzz_axis": "at 29° to its shortest bond (to Ga)", "isotope": "69Ga", "quadrupole_coupling_size_MHz": 7.5, "highest_NQR_line_MHz": 3.83}}}, "ground_state": {"method": "r²SCAN", "program": "dft", "energy_above_hull_meV_per_atom": 104, "magnetic_order": "none"}, "notes_on_the_results": {"notes": ["At Ga2, a coarser mesh of k-points changes the gradient by 8%.", "By Löwdin's projections, Ga1's p orbital along the axis of Vzz holds 0.80 electrons, and the two across it 0.89 each on average; Ga2's p orbital along the axis of Vzz holds 0.67 electrons, and the two across it 0.66 each on average. These counts move charge from anions to cations, so they compare only between sites with like neighbours, and to about 0.03 electron. In our tests an imbalance of under 0.2 electron followed the gradient poorly.", "At Ag, Zn1 and Zn2, a coarser mesh of k-points may change the gradient by up to a quarter, or by 0.04 × 10²¹ V/m² where it is small.", "Where the asymmetry is near 1, Vzz's sign and axis say little."]}, "run_times": {"this_property": ["r²SCAN single point with electric field gradients, 2 runs (8 atoms): 24 s (1,536 k-points) and 37 s (3,240 k-points) on 16 vCPUs (AMD EPYC).", "r²SCAN single point (8 atoms, 648 k-points): 15 s on 16 vCPUs (AMD EPYC).", "Together these used 20 vCPU-minutes."]}}